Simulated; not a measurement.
{"formula": "Sc4CSe3", "space_group": "I4/mmm", "property": "electric field gradients and quadrupole couplings", "method": {"name": "r²SCAN", "program": "dft", "known_error": "In our tests on 74 crystals, 83 quadrupole couplings of various elements lay typically 10% from the measured ones, and within 25% four times in five, though small ones can be far off."}, "notes": ["The gradients are for atoms at rest. Vzz is the tensor's principal value of largest size. A coupling is the size of eQVzz/h, for the isotope's tabulated quadrupole moment Q (Stone, IAEA, INDC(NDS)-0833, 2021). A site's number counts its element's sites in the structure's order."], "caution": "Some of these results are doubtful; see the notes after them.", "values": {"sites": {"Sc1": {"Vzz_1e21_V_per_m2": -2.11, "asymmetry": 0.44, "Vzz_axis": "at right angles to c (towards a neighbouring C)", "isotope": "45Sc", "quadrupole_coupling_size_MHz": 11.2, "highest_NQR_line_MHz": 2.35}, "Sc2": {"Vzz_1e21_V_per_m2": -2.59, "asymmetry": 0.0, "Vzz_axis": "along c (towards a neighbouring C)", "isotope": "45Sc", "quadrupole_coupling_size_MHz": 13.8, "highest_NQR_line_MHz": 2.95}, "C": {"Vzz_1e21_V_per_m2": -2.76, "asymmetry": 0.0}, "Se1": {"Vzz_1e21_V_per_m2": 6.31, "asymmetry": 0.0}, "Se2": {"Vzz_1e21_V_per_m2": 0.15, "asymmetry": 0.0}}}, "structure": {"cell": {"a": 5.283, "c": 10.77}, "sites": [["Sc", "4c", 0, 0.5, 0], ["Sc", "4e", 0, 0, 0.2028], ["C", "2a", 0, 0, 0], ["Se", "2b", 0, 0, 0.5], ["Se", "4d", 0, 0.5, 0.25]], "relaxed_in": "r²SCAN", "starting_structure": "a guess, made by putting other elements into a structure that a learned potential had relaxed, and scaling its cell"}, "ground_state": {"method": "r²SCAN", "program": "dft", "energy_above_hull_meV_per_atom": 113, "magnetic_order": "none"}, "notes_on_the_results": {"notes": ["At C, Se1 and Se2, a coarser mesh of k-points may change the gradient by up to a quarter, or by 0.04 × 10²¹ V/m² where it is small.", "The remaining notes are on the crystal's structure and ground state.", "Another structure of this formula, one from Alexandria in space group Cmmm, lies 94 meV per atom below the crystal."]}, "run_times": {"this_property": ["r²SCAN single point with electric field gradients (8 atoms, 3,200 k-points): 23 s on 16 vCPUs (Intel Xeon).", "r²SCAN single point with electric field gradients (8 atoms, 1,152 k-points): 25 s on 4 vCPUs (AMD EPYC).", "Together these used 7.8 vCPU-minutes."]}}